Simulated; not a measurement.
{"step": "H2* → 2 H*", "covered_by": "CH2CHCH2*, 2 in the cell, or 1.8 a nm²", "face": "Ir(211)", "about": "Part of a network of reactions for the thermal atomic layer deposition of Ir on itself. The slab was cut from the crystal at rev-vdW-DF2's lattice (a = 3.859 Å), and is 8.5 Å thick, with its lowest 50% of atoms held. It has (111) terraces three atoms wide, between (100) steps. In rev-vdW-DF2's tests of this slab with Cl, CO and an adatom, a finer k-mesh than the energies' moved an energy of adsorption by up to 0.008 eV (0.4%), a wider cell (where the site was the same) by 0.009 eV (0.5%), and more held layers by 0.02 eV (1.2%), where the percentages are of those energies' mean size.", "method": "Plane-wave PAW DFT in our DFT code. rev-vdW-DF2 made the structures and vibrations, from starts that learned potentials proposed, and r²SCAN+rVV10, optB88-vdW and RPBE are single points on those structures. optB88-vdW is close kin to rev-vdW-DF2, so their agreement shows little. RPBE has no dispersion, so it binds large fragments too weakly, to the slab and to each other. A star marks what is adsorbed. Energies are electronic, with no zero-point energy unless they say so. PET-MAD ran with D3 dispersion. The slab is Ir72, with its lowest 36 atoms held, in a cell of 1.09 nm² by 25 Å, with a dipole correction. Its k-mesh is 2×2 shifted for structures and 3×3 shifted for energies, which are extrapolated from a Gaussian smearing of 0.2 eV. Each energy had a search for lower electronic states. rev-vdW-DF2's also tested for a magnet, and the other methods have spin only where it found one. In a bond or a structure the slab's atoms are marked (s) and the layer's (l), and z is from the slab's highest atom under the layer alone. Atoms count as bonded within 1.22 times the sum of their covalent radii plus 0.1 Å, and hollows of different stacking aren't told apart. Wavenumbers are with the slab held still, so by the reduced mass the stretch of a bond to one of its atoms is too low, by up to about half where that atom is much the lighter. The layer is held still too, so the stretch of a heavy atom's bond to one of its light atoms can be several times too low. The layer's copies are spectators, and whatever the equation names is added to them. Every structure has that same count, which stay whole on the slab but are arranged anew, and its energy is taken against the layer alone, as its own search arranged it, which needn't be the lowest way. What is added can squeeze the spectators into the rest of a small cell, which can cost more than on a wide face at this coverage. Only a metal atom that is added, bare or in a complex, may bond to spectators, and not if one of its ligands is their like. Any other bond to one counts as another species, and so as another step. Whether such a layer would form, or last at a process's temperature, isn't tested here. Each reactant and product is at its lowest found, in a cell of its own with the whole layer. But H2* was sought by landing the free molecule, so a lower form may lie behind a barrier. A path may pass through such a form, and the values still count from the given one.", "the_layer_alone_in_rev-vdW-DF2": {"copies_by_their_bonds": {"C to 1 Ir (×2); C to 2 Ir": 2}}, "search": "The learned potential PET-MAD began 18 scans and 40 guesses with the bonds half made, tried tops in 80 further arrangements of the spectators, and refined the lowest. DFT tried 2 of its lowest paths, and a lower one may exist. Moves between sites, of the spectators too, are taken to be faster than the step.", "known_errors": ["Against 15 barriers of small molecules on Ru, Rh, Ir and NiAl, derived from measurements (three are those of functionals that match molecular beams, one of them RPBE), the mean absolute error was 0.41 eV (46% of the mean size) in rev-vdW-DF2, 0.50 (55%) in r²SCAN+rVV10, 0.35 (39%) in optB88-vdW and 0.16 (18%) in RPBE. On average rev-vdW-DF2 put the 7 from the gas 0.56 eV (77%) too low, the 5 splittings on the surface 0.29 eV (31%) too low and the 3 recombinations 0.28 eV (22%) too high. In rev-vdW-DF2, 29 differences between them of over 0.2 eV (0.87 on average) were 58% off, and 86% had the right sign. So rev-vdW-DF2 missed our pass mark (0.2 eV and 25%, with differences under 50% off and 85% right in sign). RPBE met it. Trends between faces are barely tested. No measured case had a halogen, a precursor or a large ligand, or was on Mo or a silicide.", "That check is of clean faces. Among spectators only two values were checked, water's binding among O on Ru and CO's barrier to burning among O on Rh (with 0.44 of a layer, against the measured 0.5), and the mean absolute error was 0.18 eV (20% of the mean size) in rev-vdW-DF2, 0.33 (37%) in r²SCAN+rVV10, 0.18 (21%) in optB88-vdW and 0.27 (30%) in RPBE. These are too few for a pass.", "A lower arrangement may exist. A fragment that is no step's reactant has seldom had such a start.", "Of 161 random states and tops on covered faces, a search twice as long from another seed found one lower by over 0.1 eV for 29 (18%), by 1.12 eV at most, and only a higher one for 25. It found one for 1 of the 2 that had none.", "In 14 random cases with no spin in the narrower cells, VASP's r²SCAN+rVV10 gave the saddles' heights over their two ends within 0.008 eV of this program's on average (1.0% of their mean size), and 0.04 eV at worst."], "outcome": "The top is a saddle that was converged on DFT's forces, with a negative curvature along its mode. DFT relaxations from its two sides gave the structures before and after it. Those could stop at 0.05 eV/Å, so either may be a shelf and no true minimum. The saddle's mode hardly changes the reacting H–H distance, so it's mainly another motion, such as a turn, a slide or an approach to the slab.", "top_above_the_reactants_eV": {"covered": {"r²SCAN+rVV10": 0.15, "optB88-vdW": 0.23, "RPBE": 0.34}}, "top_above_the_free_molecule_eV": {"covered": {"r²SCAN+rVV10": 0.05, "RPBE": 0.36, "signs": "agree"}, "clean": {"rev-vdW-DF2": 0.04, "r²SCAN+rVV10": -0.03, "optB88-vdW": 0.04, "RPBE": 0.24}}, "top_above_the_products_eV": {"covered": {"r²SCAN+rVV10": 1.8, "optB88-vdW": 1.54, "RPBE": 1.55}, "clean": {"rev-vdW-DF2": 1.58, "r²SCAN+rVV10": 1.8, "optB88-vdW": 1.47, "RPBE": 1.54}}, "reaction_energy_eV": {"covered": {"rev-vdW-DF2": -1.41, "r²SCAN+rVV10": -1.65, "optB88-vdW": -1.3, "RPBE": -1.21, "range": "0.44 eV, 32% of their mean size (0.35 eV without RPBE)", "signs": "agree"}}, "rise_of_the_top_from_the_clean_face_eV": {"optB88-vdW": 0.07, "signs": "agree"}, "rates": {"about": "By transition-state theory, at kT/h over the highest in free energy of the top and the two sides, with no tunnelling, diffusion or count of equivalent paths. Where two fragments meet, a constant is per site, and is to be multiplied by both coverages. The adsorbate's atoms vibrate harmonically on a rigid slab, with imaginary modes and those under 50 cm⁻¹ raised to that, which understates the entropy of what is loosely bound. They leave out the layer's own vibrations and the entropy of its arrangements.", "°C": [200, 300, 400], "forward": {"rev-vdW-DF2_zero_point_change_to_the_top_eV": 0.0, "rev-vdW-DF2_prefactor_over_the_top_at_300_°C_per_s": "7.7e+11", "log10_rate_constant_per_s": {"rev-vdW-DF2": [9.7, 10.1, 10.3], "r²SCAN+rVV10": [10.3, 10.5, 10.7], "optB88-vdW": [9.4, 9.8, 10.1], "RPBE": [8.3, 8.9, 9.3], "range": [2.0, 1.6, 1.4], "range_without_RPBE": [0.9, 0.7, 0.6]}}, "backward": {"rev-vdW-DF2_zero_point_change_to_the_top_eV": -0.02, "rev-vdW-DF2_prefactor_over_the_top_at_300_°C_per_s": "7.1e+13", "log10_rate_constant_per_s": {"rev-vdW-DF2": [-3.3, -0.2, 2.1], "r²SCAN+rVV10": [-5.3, -1.8, 0.7], "optB88-vdW": [-2.4, 0.6, 2.7], "RPBE": [-2.6, 0.4, 2.5], "range": [2.9, 2.4, 2.0], "range_without_RPBE": [2.9, 2.4, 2.0]}}, "from_the_gas": {"about": "Of an ideal gas that is trapped at every collision, and then either leaves or takes this step, on 15 sites a nm². It assumes a free way to where the path begins, which may be a ready hole in the layer, so the real chance may be orders of magnitude lower.", "collisions_per_site_and_s_at_10_Pa": [57000.0, 52000.0, 48000.0], "log10_chance_per_collision_if_the_way_in_is_free": {"rev-vdW-DF2": [-2.5, -2.1, -1.9], "r²SCAN+rVV10": [-1.8, -1.6, -1.4], "optB88-vdW": [-2.5, -2.2, -1.9], "RPBE": [-5.1, -4.3, -3.7], "range": [3.3, 2.7, 2.3], "range_without_RPBE": [0.7, 0.6, 0.5]}}}, "in_rev-vdW-DF2": {"apart": {"H2*": "it lies clear of the slab", "H*": "H to 2 Ir"}, "along_the_path": {"before": {"eV_against_the_top_on_the_structures_mesh": -0.16, "parting_H1–H2_Å": 0.75, "bonded": "it lies clear of the slab"}, "top": {"eV_against_the_top_on_the_structures_mesh": 0.0, "parting_H1–H2_Å": 0.77, "bonded": "no bond to the slab"}, "after": {"eV_against_the_top_on_the_structures_mesh": -0.63, "parting_H1–H2_Å": 1.94, "bonded": "H to 1 Ir; H to 2 Ir"}}, "at_the_top": {"bonds_to_the_slab_Å": "none, and the nearest contact is 2.31 Å", "own_bonds_Å": {"H1–H2": 0.77}, "bader_charge_e": 0.0, "bader_charges_e": {"H1": 0.0, "H2": 0.0}, "work_function_eV": {"the_layer_alone": 4.35, "with_it": 4.29}, "wavenumbers_cm-1": "331i 185 223 352 379 3962", "to_the_nearest_spectators_Å": ["H2–H(l) 2.26", "H2–H(l) 2.43"], "structure_Å": "H1 0.00 0.00 1.43; H2 0.59 -0.50 1.50; H(l) 0.02 -2.63 1.97; H(l) 1.67 1.44 2.51"}}, "notes": ["On the clean face, the saddle's mode hardly changes the reacting H–H distance, so it's mainly another motion, such as a turn, a slide or an approach to the slab."], "doubts": ["Some of these results are doubtful; see the notes after them."], "notes_on_the_results": {"doubts": ["On PET-MAD 15 of 56 starts of H2* broke up, so it may split where it reaches the slab, as most of those starts put it in a ready hole in the layer. Its state is only the lowest that stayed whole."]}, "run_times": ["a search for a fragment's layers with the learned potential PET-MAD (136 atoms): 4,141 s on 16 vCPUs (AMD EPYC).", "anneals by molecular dynamics, and relaxations with a learned potential, and not DFT (88 atoms): 62 s on one shared H100.", "relaxations with a learned potential, and not DFT (88 atoms): 2 s on one shared H100.", "rev-vdW-DF2 relaxation of a slab in our DFT code, 4 runs (88 atoms): 135 to 250 s each on 16 vCPUs (AMD EPYC).", "rev-vdW-DF2 single point on a slab in our DFT code, with a search for lower electronic states, 4 runs (88 to 90 atoms): 65 to 674 s each on 16 vCPUs (AMD EPYC, Intel Xeon).", "a search for a fragment's poses with the learned potential PET-MAD (74 atoms): 238 s on 16 vCPUs (Intel Xeon).", "a search for a step's saddles with the learned potential PET-MAD, 2 runs (74 to 90 atoms): 1,898 to 2,955 s each on 16 vCPUs (AMD EPYC, Intel Xeon).", "a search for a fragment's poses among spectators with the learned potential PET-MAD (90 atoms): 419 s on 16 vCPUs (Intel Xeon).", "rev-vdW-DF2 search for a saddle and its ends in our DFT code, with the learned potential PET-MAD choosing the steps (90 atoms): 724 s on 16 vCPUs (AMD EPYC).", "r²SCAN+rVV10 single point on a slab in our DFT code, with a search for lower electronic states, 2 runs (88 to 90 atoms): 169 to 243 s each on 16 vCPUs (AMD EPYC).", "optB88-vdW single point on a slab in our DFT code, with a search for lower electronic states, 2 runs (88 to 90 atoms): 86 to 123 s each on 16 vCPUs (Intel Xeon).", "RPBE single point on a slab in our DFT code, with a search for lower electronic states, 2 runs (88 to 90 atoms): 40 s each on 16 vCPUs (AMD EPYC).", "rev-vdW-DF2 force constants of an adsorbate by finite differences in our DFT code (90 atoms): 224 s on 16 vCPUs (AMD EPYC)."]}